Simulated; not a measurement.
{"formula": "GdSbTe3", "space_group": "R3m", "property": "effective masses", "method": {"name": "r²SCAN+rVV10 without spin–orbit coupling or phonons, as the bare bands' conductivity masses, averaged over each edge's carriers at 300 K", "program": "The DFT code and BoltzTraP2 26.3.1", "known_error": "We have no test on magnets, whose masses depend strongly on the functional."}, "notes": ["A carrier's mass is the harmonic mean over directions.", "The distance to the next band is the least at one k-point, among the states within 0.1 eV of the edge.", "The moments are held in their order, which a real crystal may have lost at 300 K. Another order, even of nearly the same energy, can halve or double a heavy mass.", "The magnetic cell is 4 times as large as the crystal's primitive cell. That folds the bands, so the next band can be the same one, brought from another wavevector.", "The remaining notes are on the crystal's structure and ground state.", "Without spin–orbit coupling, a narrow gap in r²SCAN+rVV10 of a compound of Sb, Te, Hg or Tl can be too wide as well as too narrow.", "With spin–orbit coupling a gap in r²SCAN+rVV10 is usually too narrow, so it needn't be nearer the real one than the gap without.", "r²SCAN+rVV10 can choose the wrong magnetic order, or give one to a crystal that really has none."], "caution": "Some of these results are doubtful; see the notes after them.", "values": {"electron_mass_mₑ": 0.66, "electron_masses_by_direction_mₑ": {"in the ab plane": 0.55, "along c": 1.1}, "electron_density_of_states_mass_mₑ": 1.8, "effective_density_of_conduction_states_at_300_K_per_cm3": 6.2e+19, "distance_to_the_next_conduction_band_of_its_spin_eV": 0.13, "hole_mass_mₑ": 0.59, "hole_masses_by_direction_mₑ": {"in the ab plane": 0.63, "along c": 0.51}, "hole_density_of_states_mass_mₑ": 1.2, "effective_density_of_valence_states_at_300_K_per_cm3": 3.4e+19, "distance_to_the_next_valence_band_of_its_spin_eV": 0.35}, "structure": {"cell": {"a": 4.332, "c": 31.125}, "sites": [["Gd", "3a", 0, 0, 0], ["Sb", "3a", 0, 0, 0.2027], ["Te", "3a", 0, 0, 0.3872], ["Te", "3a", 0, 0, 0.6035], ["Te", "3a", 0, 0, 0.8172]], "relaxed_in": "r²SCAN+rVV10", "starting_structure": "a calculated one, made by putting other elements into a structure from the Materials Project or the Crystallography Open Database and relaxing it with the learned potential PET-OMat"}, "ground_state": {"method": "r²SCAN+rVV10", "program": "dft", "energy_above_hull_meV_per_atom": 36, "magnetic_order": "antiferromagnetic", "kind_of_order_is_decided_in_this_method": false}, "notes_on_the_results": {"notes": ["Spin–orbit coupling, which is left out, takes much of r²SCAN+rVV10's gap, so the real masses may be far from these, and even several times lighter.", "The remaining notes are on the crystal's structure and ground state.", "The magnetic order is undecided, since the lowest states are too close to rank with confidence.", "The ground state's band edges weren't searched for again with spin–orbit coupling, so its gap with that may be too wide."]}, "run_times": {"this_property": ["r²SCAN+rVV10 single point with band energies, 7 runs (20 atoms, 128 k-points, spin-polarised): from 93 s (bands at 2 k-points) to 12 min (bands at 320 k-points) on 16 vCPUs (Intel Xeon), summing to 47 min.", "BoltzTraP2, band interpolation and Boltzmann transport (20 atoms, 14 bands, 697 irreducible k-points): 13 s on 4 vCPUs (Intel Xeon).", "Together these used 12 vCPU-hours."]}}